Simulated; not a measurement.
{"formula": "C10H10N8Ni", "space_group": "P-1", "property": "effective masses", "method": {"name": "r²SCAN+rVV10 without spin–orbit coupling or phonons, as the bare bands' conductivity masses, averaged over each edge's carriers at 300 K", "program": "The DFT code and BoltzTraP2 26.3.1", "known_error": "We have no test on magnets or on bands as narrow as its electrons' and holes', whose masses depend strongly on the functional, and whose real carriers often hop as small polarons."}, "notes": ["A carrier's mass is the harmonic mean over directions.", "The distance to the next band is the least at one k-point, among the states within 0.1 eV of the edge.", "The moments are held in their order, which a real crystal may have lost at 300 K. Another order, even of nearly the same energy, can halve or double a heavy mass.", "Values are capped at 50 mₑ. A heavier mass is only rough, and the interpolation's noise can make it far too light.", "The remaining notes are on the crystal's structure and ground state.", "r²SCAN makes azides too stable beside N₂. So an azide can seem stable though the real one would release energy by giving off N₂.", "Without a U, the gap in r²SCAN+rVV10 of a compound with moments on an open d shell can be several times too narrow.", "r²SCAN+rVV10 can choose the wrong magnetic order, or give one to a crystal that really has none."], "caution": "Some of these results are doubtful; see the notes after them.", "structure": {"cell": {"a": 7.963, "b": 8.867, "c": 10.142, "alpha": 83.84, "beta": 66.42, "gamma": 65.16}, "sites": [["Ni", "2i", 0.1994, 0.0194, 0.4759], ["C", "2i", 0.0787, 0.4448, 0.2254], ["C", "2i", 0.0875, 0.3361, 0.3337], ["C", "2i", 0.1686, 0.3795, 0.0835], ["C", "2i", 0.1957, 0.9397, 0.7744], ["C", "2i", 0.2519, 0.8445, 0.8794], ["C", "2i", 0.2607, 0.2077, 0.0556], ["C", "2i", 0.2649, 0.1079, 0.1704], ["C", "2i", 0.3277, 0.7068, 0.6237], ["C", "2i", 0.3532, 0.6728, 0.8526], ["C", "2i", 0.3878, 0.6027, 0.7232], ["N", "2i", 0.1097, 0.8594, 0.4115], ["N", "2i", 0.181, 0.1703, 0.3072], ["N", "2i", 0.1945, 0.7846, 0.2957], ["N", "2i", 0.2363, 0.8732, 0.6467], ["N", "2i", 0.2578, 0.1928, 0.5549], ["N", "2i", 0.279, 0.7113, 0.1842], ["N", "2i", 0.3803, 0.1588, 0.6027], ["N", "2i", 0.5001, 0.872, 0.3469], ["H", "2i", 0.0035, 0.5777, 0.2535], ["H", "2i", 0.0189, 0.381, 0.4461], ["H", "2i", 0.1168, 0.0742, 0.7912], ["H", "2i", 0.1672, 0.4607, -0.0042], ["H", "2i", 0.2178, 0.9036, 0.9804], ["H", "2i", 0.33, 0.152, 0.9463], ["H", "2i", 0.3387, -0.0265, 0.1532], ["H", "2i", 0.3522, 0.6585, 0.5208], ["H", "2i", 0.4029, 0.5958, 0.9313], ["H", "2i", 0.4603, 0.4688, 0.7003]], "relaxed_in": "r²SCAN+rVV10", "starting_structure": "a measured one from the Crystallography Open Database"}, "values": {"electron_mass_mₑ": "over 50", "electron_masses_by_direction_mₑ": {"at 3° from c": 42, "at 12° from [1−10]": "over 50", "at 21° from [110]": "over 50"}, "electron_density_of_states_mass_mₑ": 9.9, "effective_density_of_conduction_states_at_300_K_per_cm3": 7.8e+20, "distance_to_the_next_conduction_band_of_its_spin_eV": 0.14, "hole_mass_mₑ": 35, "hole_masses_by_direction_mₑ": {"at 4° from a": 14, "at 5° from the normal to the ac plane": "over 50", "at 2° from the normal to the ab plane": "over 50"}, "hole_density_of_states_mass_mₑ": 12, "effective_density_of_valence_states_at_300_K_per_cm3": 1.1e+21, "distance_to_the_next_valence_band_of_its_spin_eV": 0.02}, "ground_state": {"method": "r²SCAN+rVV10", "program": "dft", "energy_above_hull_meV_per_atom": 283, "magnetic_order": "antiferromagnetic"}, "notes_on_the_results": {"notes": ["Electrons: 41.8 mₑ at 3° from c, 53 at 12° from [1−10] and 840 at 21° from [110], with a harmonic mean of 68. Their density-of-states mass, with all bands and valleys, is 9.87 mₑ. At the edge's own wavevector, the next band of its spin lies 0.26 eV higher. Among the states within 0.1 eV of the edge, that vertical distance falls to about 0.14 eV.", "Holes: 13.7 mₑ at 4° from a, 120 at 5° from the normal to the ac plane and 300 at 2° from the normal to the ab plane, with a harmonic mean of 35.4. Their density-of-states mass, with all bands and valleys, is 12.3 mₑ. At the edge's own wavevector, the next band of its spin lies 0.04 eV lower. Among the states within 0.1 eV of the edge, that vertical distance falls to about 0.02 eV.", "The magnetic cell is twice as large as the crystal's primitive cell. That folds the bands, so the next band can be the same one, brought from another wavevector.", "A check of the slopes at some points suggests that the interpolation makes the holes about 8% too heavy.", "The remaining notes are on the crystal's structure and ground state.", "Its volume ends 9% smaller and its cell's b ends 6% shorter than in the measured structure from which it began. The calculation leaves out thermal and zero-point expansion."]}, "run_times": {"this_property": ["r²SCAN+rVV10 single point with band energies, 6 runs (116 atoms, 40 k-points, spin-polarised): from 2.5 min (bands at 36 k-points) to 6.7 min (bands at 160 k-points) on 16 vCPUs (AMD EPYC), summing to 29 min.", "BoltzTraP2, band interpolation and Boltzmann transport (116 atoms, 26 bands, 31 irreducible k-points): 4 s on 4 vCPUs (Intel Xeon).", "Together these used 7.7 vCPU-hours."]}}